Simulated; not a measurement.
{"formula": "La2IrZn3", "space_group": "Cm", "property": "Mössbauer parameters", "of": {"nucleus": "193Ir"}, "method": {"name": "r²SCAN", "program": "dft", "known_error": "These runs use's own PAW data, which differ from the ground state's."}, "notes": ["Spin–orbit coupling is left out, which can move the gradients at and beside Ir. In our tests it moved some heavy elements' by next to nothing, and Bi's in Bi₂Se₃ by over half."], "structure": {"cell": {"a": 10.294, "b": 4.425, "c": 7.285, "beta": 129.06}, "sites": [["La", "2a", 0, 0, 0], ["La", "2a", 0.1088, 0, 0.6049], ["Ir", "2a", 0.4059, 0, 0.6333], ["Zn", "2a", 0.3779, 0, 0.2238], ["Zn", "2a", 0.7156, 0, 0.028], ["Zn", "2a", 0.7336, 0, 0.4153]], "relaxed_in": "r²SCAN", "starting_structure": "a calculated one from the Alexandria database"}, "values": {"sites": {"Ir": {"isomer_shift_mm_per_s": 1.33, "quadrupole_splitting_mm_per_s": 4.57, "Vzz_1e21_V_per_m2": 27.3, "asymmetry": 0.73, "Vzz_axis": "at 72° to its shortest bond (to Zn)"}}}, "ground_state": {"method": "r²SCAN", "program": "dft", "energy_above_hull_meV_per_atom": 28, "magnetic_order": "none"}, "notes_on_the_results": {"notes": ["The parameters are for atoms at rest. Velocities are for the γ ray of 73 keV. The splitting has the sign of eQVzz, for the ground level's tabulated quadrupole moment Q of +751 mb (Stone, IAEA, INDC(NDS)-0833, 2021).", "By Löwdin's projections in the DFT code, Ir's d orbitals hold 8.28 electrons, and dxy + dx²−y² − (dxz + dyz)/2 − dz² is +0.01, with z along the axis of Vzz. These counts move charge from anions to cations, so they compare only between sites with like neighbours, and to about 0.03 electron. A positive imbalance makes Vzz more positive, but uneven p orbitals, which aren't counted, often outweigh it.", "The isomer shift is against Ir metal, from the density at the nucleus by a straight line that is fitted to the measured shifts of 7 sites. So few sites make the known error itself unsure, and five of them are complex ions, which we calculated in salts of our own choice."]}, "run_times": {"this_property": ["r²SCAN single point with electric field gradients (6 atoms, 3,300 k-points): 5.3 min on 4 vCPUs (Intel Xeon).", "r²SCAN single point with electric field gradients on a coarser k-mesh as a check (6 atoms, 1,440 k-points): 63 s on 4 vCPUs (Intel Xeon).", "r²SCAN single point (6 atoms, 672 k-points): 53 s on 4 vCPUs (AMD EPYC).", "Together these used 29 vCPU-minutes."]}}